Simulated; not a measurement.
{"formula": "TaCo2", "space_group": "Fd-3m", "property": "vacancy", "of": {"defect": "Co vacancy", "charge": 0}, "method": {"name": "r²SCAN supercell, relaxed in a fixed cell", "program": "dft", "known_error": "In 25 pure metals the vacancy's energy was 0.3 eV from the measured one on average and up to 1.1 eV off; no alloy or metallic compound was checked, and of magnetic compounds only two oxides, whose O vacancies were 0.3 and 0.9 eV too high."}, "notes": ["It is in a ferromagnetic supercell of 48 atoms that repeats every 9.6 Å.", "The values leave out spin–orbit coupling.", "The remaining notes are on the crystal's structure and ground state.", "A real form can lie above another if it is made at high pressure or temperature. DFT can also misrank two forms, as r²SCAN puts rutile above anatase, and hcp Co above bcc.", "r²SCAN puts the magnetic metals Cr, Fe and Co too low in energy beside many of their compounds, so one that has been made can seem unstable, most of all where that element is among its competing phases.", "r²SCAN can give a metal moments that are too large, or that the real one lacks, and can choose the wrong order."], "caution": "Some of these results are doubtful; see the notes after them.", "values": {"formation_energy_with_its_atom_put_in_its_element_eV": 2.28, "the_same_with_no_atom_moved_eV": 2.48, "element_as": "ferromagnetic fcc Co (space group Fm-3m, lower in r²SCAN than its usual form)", "change_of_net_moment_muB": -1.3}, "structure": {"origin_choice": 2, "cell": {"a": 6.754}, "sites": [["Ta", "8a", 0.125, 0.125, 0.125], ["Co", "16d", 0.5, 0.5, 0.5]], "relaxed_in": "r²SCAN", "starting_structure": "a measured one from the Crystallography Open Database"}, "ground_state": {"method": "r²SCAN", "program": "dft", "energy_above_hull_meV_per_atom": 34, "magnetic_order": "ferromagnetic"}, "notes_on_the_results": {"notes": ["Relaxing moves the nearest atoms: 6 Co by 0.09 Å inwards on average; 6 Ta by 0.02 Å outwards on average.", "A learned potential (PET-OMat) gave DFT its first guess, and found no other low minimum by pushing the atoms around this vacancy.", "The crystal lies above a mixture that has elemental Co, so Co's chemical potential in it may be above the element's, which would raise the energy by as much.", "The remaining notes are on the crystal's structure and ground state.", "Another structure of this formula, one built by analogy in space group I4/mmm, lies 12 meV per atom below the crystal."]}, "run_times": {"this_property": ["The learned potential PET-OMat, relaxations of a supercell with a vacancy (47 atoms, 1 defect position): 26 s on 16 vCPUs (AMD EPYC).", "r²SCAN relaxation in a fixed cell, 2 runs (3×3×3 k-mesh, spin-polarised, 4 steps): 46 s (48 atoms) and 59 s (47 atoms) on 16 vCPUs (AMD EPYC).", "r²SCAN single point, 2 runs (6 atoms, spin-polarised): 7 s (6×6×6 k-mesh) and 16 s (12×12×12 k-mesh) on 4 vCPUs (AMD EPYC).", "r²SCAN single point, 2 runs (47 atoms, spin-polarised): 33 s (3×3×3 k-mesh) and 2.6 min (6×6×6 k-mesh) on 16 vCPUs (AMD EPYC).", "Together these used 86 vCPU-minutes.", "Its runs, timed or not, include those on the perfect crystal, but not any shared ones behind its element's energy."]}}